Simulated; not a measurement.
{"formula": "CsCdAsSe3", "space_group": "P2_1/c", "property": "point defect", "of": {"defect": "As vacancy"}, "method": {"name": "HSE06 supercell at one k-point, with the atoms held where r²SCAN+rVV10 left them after a search in PBEsol, and corrected for its size", "program": "VASP 6.6.1, with our DFT code for the band gap and the permittivities, and pydefect 0.10.1 for the correction"}, "notes": ["Charges from +3 to −3 were calculated, in a supercell of 48 atoms whose images lie 12.5 Å apart. There, at one mean-value k-point, away from Γ, VASP relaxed 36 defect structures with PBEsol, and then, with r²SCAN+rVV10, the best at each charge that the defect held. A relaxation stops, often at its first step in the second functional, once it is predicted to gain under 4 meV more in the first or 8 meV in the second, and that gain is counted. One that runs out of steps may have up to 50 meV left. The size correction (after Kumagai and Oba) uses a static permittivity of 6.5 to 10.5 by axis.", "VASP then ran HSE06 on six of the defect's structures and on the perfect cell, with the atoms held. Those are the states that were stable in r²SCAN or might become so, and the hybrid hasn't tested any other charge. The valence-band top is the perfect cell's highest level, moved by r²SCAN's step from its k-point to the true top, and the gap of 2.8 eV is HSE06's by our DFT code.", "Only the nearest neighbours are listed, so longer bonds may be left out.", "The remaining notes are on the crystal's structure and ground state.", "The gap in r²SCAN+rVV10 is typically 20 to 30% too narrow, by our tests."], "caution": "Some of these results are doubtful; see the notes after them.", "values": {"host_band_gap_eV": 2.83, "stable_charges": [1, -1, -3], "transition_levels": [{"charges": "+1/-1", "above_valence_band_eV": 1.21, "below_conduction_band_eV": 1.62}, {"charges": "-1/-3", "above_valence_band_eV": 2.42, "below_conduction_band_eV": 0.41}]}, "structure": {"cell": {"a": 10.377, "b": 6.886, "c": 14.674, "beta": 132.18}, "sites": [["Cs", "4e", 0.1169, 0.207, 0.1818], ["Cd", "4e", 0.4818, 0.1714, 0.1425], ["As", "4e", 0.4027, 0.6441, 0.0321], ["Se", "4e", 0.2085, 0.1148, 0.4719], ["Se", "4e", 0.2535, 0.6848, 0.3446], ["Se", "4e", 0.3387, 0.6533, 0.6341]], "relaxed_in": "r²SCAN+rVV10", "starting_structure": "a measured one from the Crystallography Open Database"}, "ground_state": {"method": "r²SCAN+rVV10", "program": "our DFT code", "energy_above_hull_meV_per_atom": 0, "magnetic_order": "none"}, "notes_on_the_results": {"notes": ["As the Fermi level rises through the gap, the defect's charge goes from +1 to −1, then −3. (+1/−1) lies 1.21 eV above the valence-band top and 1.62 eV below the conduction-band bottom. It takes more than one electron at once (negative U), and there the charge 0 lies 0.29 eV higher. (−1/−3) lies 2.42 eV above the valence-band top and 0.41 eV below the conduction-band bottom. It takes more than one electron at once (negative U), and there the charge −2 lies 0.14 eV higher.", "Counting from the valence-band top, the study from r²SCAN+rVV10's energies, in the same gap, has (+1/−1) at 1.07 eV; (−1/−3) at 2.26 eV.", "At a charge of −3, one Cd atom nearby moves 1.3 Å towards the site, and then has 4 Se at 2.57 to 2.77 Å. At a charge of −1, one Cd atom nearby moves 1.5 Å towards the site, and then has 4 Se at 2.59 to 2.80 Å, and two Se have formed a bond of 2.40 Å. At a charge of +1, one Se atom nearby moves 2.1 Å, into the empty site, and then has 2 Se at 2.34 to 2.42 Å.", "At a charge of −1 at least one starting structure didn't settle, or rearranged the whole cell, and is left out. At a charge of −1 or above, the vacancy's holes can bond the anions around it in many ways. So further starting structures brought those anions together, or moved one towards the empty site. The most promising new structures, if any, were also relaxed in r²SCAN+rVV10, and count where it finds them clearly lower. A still lower one isn't ruled out.", "In the study in r²SCAN, the last electron at a charge of −3 is bound hardly more deeply, if at all, than one that traps itself in the perfect crystal, which gains 0.68 eV with its self-interaction avoided. So it may belong or pass to the host, and that charge may not be stable. HSE06 often makes so wide a gap too narrow, by a few tenths of an eV or, in the widest, by over 2 eV, so levels may lie further from one edge or both than is given, and one just inside the true gap may be missed."], "on_the_method": {"known_error": "This sort of defect wasn't checked systematically, but donors' levels deeper than 0.1 eV were 0.3 eV from measured ones on average, and anion vacancies' 0.5 eV."}}, "run_times": {"this_property": ["Our DFT code, r²SCAN single point (24 atoms, 18 k-points): 27 s on 4 vCPUs (AMD EPYC).", "Our DFT code, r²SCAN single point (24 atoms, 54 k-points): 19 s on 16 vCPUs (AMD EPYC).", "Our DFT code, r²SCAN single point with band energies, 4 runs (24 atoms): from 15 s (45 k-points, bands at 4 k-points) to 35 s (18 k-points, bands at 58 k-points) on 16 vCPUs, summing to 1.7 min.", "Our DFT code, HSE06 single point with band energies (24 atoms, 18 k-points, bands at 3 k-points): 6.3 min on 32 vCPUs (Intel Xeon).", "Our DFT code, r²SCAN DFPT Γ-point phonons, permittivity and Born charges with their ground state (24 atoms, 24 k-points, further k-points of its own for the field's response): 8.0 min on 16 vCPUs (Intel Xeon).", "pydefect, finite-size charge corrections, 42 runs: 2 to 4 s each on 4 vCPUs, summing to 1.9 min.", "Its runs, timed or not, include those on the perfect crystal, and the semilocal search for the defect's structures."]}}